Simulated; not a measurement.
{"formula": "Ag2Si2O5", "space_group": "Pbcn", "property": "electric field gradients and quadrupole couplings", "method": {"name": "r²SCAN", "program": "dft", "known_error": "In our tests on 74 crystals, 83 quadrupole couplings of various elements lay typically 10% from the measured ones, and within 25% four times in five, though small ones can be far off."}, "notes": ["The gradients are for atoms at rest. Vzz is the tensor's principal value of largest size. A coupling is the size of eQVzz/h, for the isotope's tabulated quadrupole moment Q (Stone, IAEA, INDC(NDS)-0833, 2021). A site's number counts its element's sites in the structure's order.", "The remaining notes are on the crystal's structure and ground state.", "A crystal with this formula and space group has been made, but this one began from another, predicted structure, and needn't have the same arrangement of atoms.", "r²SCAN puts Cu's and Ag's filled d levels too high, so such a compound's gap is typically 0.8 to 1.5 eV too narrow, and can close."], "structure": {"cell": {"a": 6.343, "b": 4.921, "c": 16.193}, "sites": [["Ag", "8d", 0.1172, 0.2708, 0.0385], ["Si", "8d", 0.1078, 0.265, 0.8381], ["O", "4c", 0, 0.7966, 0.25], ["O", "8d", 0.0445, 0.1962, 0.5859], ["O", "8d", 0.1749, 0.4142, 0.3432]], "relaxed_in": "r²SCAN", "starting_structure": "a calculated one from the Materials Project"}, "values": {"sites": {"Ag": {"Vzz_1e21_V_per_m2": -8.81, "asymmetry": 0.56}, "Si": {"Vzz_1e21_V_per_m2": -2.35, "asymmetry": 0.18}, "O1": {"Vzz_1e21_V_per_m2": 9.58, "asymmetry": 0.09, "Vzz_axis": "towards a neighbouring Si", "isotope": "17O", "quadrupole_coupling_size_MHz": 5.93, "highest_NQR_line_MHz": 1.78}, "O2": {"Vzz_1e21_V_per_m2": 4.74, "asymmetry": 0.42, "Vzz_axis": "towards a neighbouring Si", "isotope": "17O", "quadrupole_coupling_size_MHz": 2.94, "highest_NQR_line_MHz": 0.853}, "O3": {"Vzz_1e21_V_per_m2": 8.27, "asymmetry": 0.42, "Vzz_axis": "at 21° to its shortest bond (to Si)", "isotope": "17O", "quadrupole_coupling_size_MHz": 5.12, "highest_NQR_line_MHz": 1.49}}}, "ground_state": {"method": "r²SCAN", "program": "dft", "energy_above_hull_meV_per_atom": 40, "magnetic_order": "none"}, "notes_on_the_results": {"notes": ["By Löwdin's projections, O1's p orbital along the axis of Vzz holds 1.59 electrons, and the two across it 1.82 each on average; O2's p orbital along the axis of Vzz holds 1.66 electrons, and the two across it 1.78 each on average; O3's p orbital along the axis of Vzz holds 1.59 electrons, and the two across it 1.81 each on average. These counts move charge from anions to cations, so they compare only between sites with like neighbours, and to about 0.03 electron. In our tests such counts followed large changes of a gradient, but not always those of about 10%."]}, "run_times": {"this_property": ["r²SCAN single point with electric field gradients (36 atoms, 80 k-points): 10 s on 16 vCPUs (Intel Xeon).", "r²SCAN single point (36 atoms, 80 k-points): 35 s on 16 vCPUs (Intel Xeon).", "Together these used 12 vCPU-minutes."]}}